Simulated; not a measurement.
{"formula": "Y3Ni4Zn4", "space_group": "Immm", "property": "orbital make-up of the electronic states", "method": {"name": "r²SCAN, with Löwdin's projections of the states", "program": "our DFT code", "known_error": "In our tests on 61 crystals, our DFT code and VASP agreed within 0.05 eV on a centre and 1 point on a share nine times in ten, but another choice of orbitals often changes a share by 10 to 60% of itself, and typically moves a centre by 0.1 eV, or by 0.3 for an early metal's d and 0.7 for a metal's p."}, "notes": ["Our DFT code projects the states on free atoms' orbitals, made orthogonal by Löwdin's method, and our own script averages over energy, so counts and shares are approximate.", "A shell's centre is the mean energy of the middle 80% of its filled states, over all its element's atoms, and its marks are the means around their 10% and 90% points. Its count includes its share of the bonds, so a formally empty shell has one too.", "In our tests against measurement (in arXiv:1505.05245 and arXiv:2007.11150), r²SCAN put the d states of Zn and Cd 1.6 to 3.2 eV too high.", "Energies are from the Fermi level, and states are counted down to −12 eV, or −17 for Y 4d and Zn 3d. A shell may have gaps between its marks, so its centre is a mean and needn't be a level. Weight in a distant band can pull a mark far out, and the centre too.", "Densities of states are of both spins, and are converged to about 5%, except beside narrow peaks and in dips. Those at the Fermi level are averaged over about 0.1 eV, so beside a steep edge they take in its tail.", "The rest of the states lies in shells that aren't named, such as most elements' outer s, or in no orbital, as between the atoms. Most metals' empty p shells aren't projected on, so their neighbours' counts and shares take in part of that weight.", "The d shell of Y is wide enough to take in part of the neighbours' states, so its weight in the filled states and at the Fermi level can be too high."], "values": {"filled_shells": {"Y 4d": {"electrons_per_atom": 2.4, "centre_eV": -2.4, "lower_mark_eV": -5.4, "upper_mark_eV": -0.4}, "Ni 3d": {"electrons_per_atom": 9.0, "centre_eV": -1.76, "lower_mark_eV": -2.7, "upper_mark_eV": -1.0}, "Zn 3d": {"electrons_per_atom": 9.9, "centre_eV": -7.33, "lower_mark_eV": -7.6, "upper_mark_eV": -7.0}}, "states_at_the_fermi_level_per_eV_per_atom": 0.5, "mean_states_per_eV_per_atom_in_ranges_from_the_fermi_level": {"−1.5 to 0 eV": 1.07, "−0.3 to 0 eV": 0.58, "0 to 0.3 eV": 0.52, "0 to 1.5 eV": 0.64}, "shares_at_the_fermi_level_percent": {"Y 4d": 37, "Ni 3d": 27, "Zn 3d": 1, "the rest": 35}, "states_at_the_fermi_level_per_eV_per_atom_of_its_element": {"Y 4d": 0.67, "Ni 3d": 0.38, "Zn 3d": 0.009}}, "structure": {"cell": {"a": 3.988, "b": 6.933, "c": 13.357}, "sites": [["Y", "2a", 0, 0, 0], ["Y", "4j", 0.5, 0, 0.3713], ["Ni", "4h", 0, 0.1717, 0.5], ["Ni", "4i", 0, 0, 0.2186], ["Zn", "8l", 0, 0.3108, 0.3302]], "relaxed_in": "r²SCAN", "starting_structure": "a calculated one from the Alexandria database"}, "ground_state": {"method": "r²SCAN", "program": "our DFT code", "energy_above_hull_meV_per_atom": 46, "magnetic_order": "none"}, "notes_on_the_results": {"notes": ["Within 1.5 eV of the Fermi level the density of states, per eV and atom and averaged over about 0.1 eV, is highest (2.90) at −1.45 eV. It stays above half of that from −2.53 to −1.12 eV, which reaches beyond those 1.5 eV. Within 1.5 eV of the Fermi level it is lowest (0.50) at +0.05 eV."]}, "run_times": {"this_property": ["Our DFT code, r²SCAN single point with density of states (11 atoms, 9×9×9 k-mesh, 17×17×17 k-mesh for the density of states): 68 s on 16 vCPUs (AMD EPYC)."]}}